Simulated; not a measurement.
{"formula": "ZrRhGe", "space_group": "P-62m", "property": "plasma frequency and Fermi velocity", "method": {"name": "r²SCAN", "program": "The DFT code and BoltzTraP2 26.3.1", "known_error": "In our tests on 28 metals, its plasma frequencies missed the measured ones by 13% in the median and were mostly too high, most of all in the magnets Fe and FeSn, at 1.7 and 2.6 times the measured."}, "notes": ["BoltzTraP2 interpolated the bands from 294 irreducible k-points. The sums over the Fermi surface are at 300 K, without spin–orbit coupling. The plasma frequency is Drude's, unscreened. All electrons are taken to have one mean free path λ, which isn't calculated. Correlations that make electrons heavier are left out."], "caution": "Some of these results are doubtful; see the notes after them.", "values": {"plasma_frequency_eV": 2.73, "rms_fermi_velocity_1e5_m_per_s": 5.64, "resistivity_times_mean_free_path_1e-16_ohm_m2": 37.6, "lowest_plasma_frequency_eV": 0.91, "highest_plasma_frequency_eV": 4.55, "resistivity_times_mean_free_path_along_best_axis_1e-16_ohm_m2": 13.7, "resistivity_times_mean_free_path_along_worst_axis_1e-16_ohm_m2": 298}, "structure": {"cell": {"a": 6.999, "c": 3.596}, "sites": [["Zr", "3f", 0.3956, 0, 0], ["Rh", "1a", 0, 0, 0], ["Rh", "2d", "1/3", "2/3", 0.5], ["Ge", "3g", 0.7356, 0, 0.5]], "relaxed_in": "r²SCAN", "starting_structure": "a calculated one from the Open Quantum Materials Database"}, "ground_state": {"method": "r²SCAN", "program": "dft", "energy_above_hull_meV_per_atom": 89, "magnetic_order": "none"}, "notes_on_the_results": {"notes": ["The plasma frequency is 0.91 eV in the ab plane and 4.55 along c, with a root mean square of 2.73. On their own k-mesh, these sums have 0.15 states per eV and atom at the Fermi level.", "The resistivity times λ is 298 × 10⁻¹⁶ Ω m² in the ab plane and 13.7 along c, with a harmonic mean of 37.6.", "Its free electrons move almost only along one direction. Such a metal often opens a gap by a Peierls distortion, which needs a larger cell or less symmetry than the relaxation allows.", "The remaining notes are on the crystal's structure and ground state.", "The crystal lies 89 meV per atom above another structure of this formula, one from the Materials Project in space group Pnma."]}, "run_times": {"this_property": ["r²SCAN single point with band energies (9 atoms, 396 k-points, bands at 56 k-points): 29 s on 4 vCPUs (Intel Xeon).", "r²SCAN single point with band energies, 4 runs (9 atoms, 396 k-points): from 13 s (bands at 140 k-points) to 23 s (bands at 320 k-points) on 16 vCPUs (Intel Xeon), summing to 79 s.", "BoltzTraP2, band interpolation and Boltzmann transport, 3 runs (9 atoms, 5 bands): from 4 s (56 irreducible k-points) to 4 s (294 irreducible k-points) on 4 vCPUs (AMD EPYC), summing to 12 s.", "Together these used 24 vCPU-minutes."]}}